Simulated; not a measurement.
{"formula": "MnO", "space_group": "Fm-3m", "property": "the gap in a hybrid made for molecules, with unscreened exchange at long range", "method": {"name": "a long-range corrected hybrid, starting from the crystal as relaxed in r²SCAN+U (U = 1.7 eV on Mn)", "program": "dft", "settings": {"hybrid": "CAM-B3LYP"}, "run_in": "CAM-B3LYP", "as_run": ["The DFT code calculated the crystal as relaxed in r²SCAN+U, with no atom moved and in its magnetic order, in CAM-B3LYP, which has 19% exact exchange at short range and 65% at long range, with parameters fitted to molecules."], "in_general": "CAM-B3LYP (Yanai et al., 2004) and LC-ωPBE (Vydrov and Scuseria, 2006) lack a crystal's screening. Spin–orbit coupling and zero-point motion are left out. Allowing for those, in our tests CAM-B3LYP's gaps were 1 to 3 eV too wide in semiconductors and main-group oxides, and LC-ωPBE's 4 to 5, reaching 5 and 7 with partly filled d shells. CAM-B3LYP was within about 1 eV in alkali halides and alkaline-earth fluorides. The DFT code gives the levels and the moments. Our own scripts find the band edges, taking levels between the k-mesh's points from a like hybrid of shorter range."}, "notes": ["The DFT code calculated the crystal as relaxed in r²SCAN+U, with no atom moved and in its magnetic order, in CAM-B3LYP, which has 19% exact exchange at short range and 65% at long range, with parameters fitted to molecules."], "values": {"band_gap_by_CAM-B3LYP_in_eV": 6.16}, "structure": {"cell": {"a": 4.442}, "sites": [["Mn", "4a", 0, 0, 0], ["O", "4b", 0.5, 0.5, 0.5]], "relaxed_in": "r²SCAN+U (U = 1.7 eV on Mn)", "starting_structure": "a measured one from the Crystallography Open Database"}, "notes_on_the_results": {"notes": ["Band gap (CAM-B3LYP): 6.16 eV, indirect. The least direct gap is 6.92 eV. That is in the zone of the magnetic cell, which is twice as large as the crystal's primitive cell and folds its bands. r²SCAN+U's own gap is 2.09 eV, and its least direct gap is 2.70 eV.", "Moments in CAM-B3LYP: Mn 4.27 (4.25 before) μB, with a net moment of 0.00 μB per formula unit."]}, "run_times": {"this_calculation": ["CAM-B3LYP single point (4 atoms, 196 k-points, spin-polarised): 10 s on 16 vCPUs (AMD EPYC).", "The DFT code, double-range-separated hybrid single point with band energies (4 atoms, 196 k-points, bands at 4 k-points, spin-polarised): 19 s on 16 vCPUs (Intel Xeon).", "Together these used 7.7 vCPU-minutes."]}}